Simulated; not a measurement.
{"formula": "PrRh3B", "space_group": "Pm-3m", "property": "orbital make-up of the electronic states", "method": {"name": "r²SCAN, with Löwdin's projections of the states", "program": "our DFT code", "known_error": "In our tests on 61 crystals, our DFT code and VASP agreed within 0.05 eV on a centre and 1 point on a share nine times in ten, but another choice of orbitals often changes a share by 10 to 60% of itself, and typically moves a centre by 0.1 eV, or by 0.3 for an early metal's d and 0.7 for a metal's p."}, "notes": ["Our DFT code projects the states on free atoms' orbitals, made orthogonal by Löwdin's method, and our own script averages over energy, so counts and shares are approximate.", "A shell's centre is the mean energy of the middle 80% of its filled states, over all its element's atoms, and its marks are the means around their 10% and 90% points. Its count includes its share of the bonds, so a formally empty shell has one too.", "Energies are from the Fermi level, and states are counted down to −12 eV, or −17 for Pr 5d and B 2p. A shell may have gaps between its marks, so its centre is a mean and needn't be a level. Weight in a distant band can pull a mark far out, and the centre too.", "Densities of states are of both spins, and are converged to about 5%, except beside narrow peaks and in dips. Those at the Fermi level are averaged over about 0.1 eV, so beside a steep edge they take in its tail.", "The rest of the states lies in shells that aren't named, such as most elements' outer s, or in no orbital, as between the atoms. Most metals' empty p shells aren't projected on, so their neighbours' counts and shares take in part of that weight.", "The d shell of Pr is wide enough to take in part of the neighbours' states, so its weight in the filled states and at the Fermi level can be too high.", "The remaining notes are on the crystal's structure and ground state.", "Pr is calculated as trivalent, with its 4f electrons held in the core, so their moment and levels are left out. Its PAW file is pslibrary's, regenerated with an added f projector that was set by agreement with VASP."], "caution": "The crystal's structure or ground state is in some doubt; see the notes after the results.", "values": {"filled_shells": {"Pr 5d": {"electrons_per_atom": 2.1, "centre_eV": -2.64, "lower_mark_eV": -4.6, "upper_mark_eV": -0.9}, "Rh 4d": {"electrons_per_atom": 8.3, "centre_eV": -2.38, "lower_mark_eV": -4.7, "upper_mark_eV": -0.8}, "B 2p": {"electrons_per_atom": 2.4, "centre_eV": -4.1, "lower_mark_eV": -5.7, "upper_mark_eV": -1.2}}, "states_at_the_fermi_level_per_eV_per_atom": 0.55, "mean_states_per_eV_per_atom_in_ranges_from_the_fermi_level": {"−1.5 to 0 eV": 1.12, "−0.3 to 0 eV": 0.64, "0 to 0.3 eV": 0.44, "0 to 1.5 eV": 0.19}, "shares_at_the_fermi_level_percent": {"Rh 4d": 91, "Pr 5d": 3, "B 2p": 1, "the rest": 5}, "states_at_the_fermi_level_per_eV_per_atom_of_its_element": {"Pr 5d": 0.079, "Rh 4d": 0.83, "B 2p": 0.031}}, "structure": {"cell": {"a": 4.246}, "sites": [["Pr", "1a", 0, 0, 0], ["Rh", "3c", 0, 0.5, 0.5], ["B", "1b", 0.5, 0.5, 0.5]], "relaxed_in": "r²SCAN", "starting_structure": "a measured one from the Crystallography Open Database"}, "ground_state": {"method": "r²SCAN", "program": "our DFT code", "energy_above_hull_meV_per_atom": 0, "magnetic_order_without_4f_moments": "ferromagnetic", "kind_of_order_is_decided_in_this_method": false}, "notes_on_the_results": {"notes": ["Within 1.5 eV of the Fermi level the density of states, per eV and atom and averaged over about 0.1 eV, is highest (2.11) at −1.35 eV. Within 1.5 eV of the Fermi level it is lowest (0.047) at +0.65 eV.", "The remaining notes are on the crystal's structure and ground state.", "The magnetic order is undecided, since the lowest states are too close to rank with confidence. DFT often gives a metal weak moments, outside its 4f shells, that the real one lacks, so this one's may not be real."]}, "run_times": {"this_property": ["Our DFT code, r²SCAN single point with density of states (5 atoms, 9×9×9 k-mesh, 16×16×16 k-mesh for the density of states, spin-polarised): 29 s on 4 vCPUs (AMD EPYC)."]}}